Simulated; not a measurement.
{"formula": "MgNiCo5O12", "space_group": "P1", "property": "magnetic ordering temperature, exchange couplings and magnons", "method": {"name": "r²SCAN linear response, with a classical Monte Carlo", "program": "The DFT code and UppASD 6.0.2"}, "notes": ["These values belong to the calculated collinear order, which may well not be the real one, and another order would have others.", "The spins are turned slightly, with all the electrons free to relax, and the energy is mapped on E = −Σ J e·e over pairs of unit vectors, so a positive J favours parallel spins.", "The response leaves out the U with which the crystal was relaxed.", "The model leaves out anisotropy, which can hold a collinear order against a small gain.", "The Curie–Weiss temperature is much rougher than an ordering temperature, and can have the wrong sign where couplings compete.", "A coupling's neighbours are the number of such pairs that an atom of its first site has, on average.", "An element's sites are numbered as they come in the structure.", "The remaining notes are on the crystal's structure and ground state.", "In our tests on oxides, the gap in r²SCAN with a U missed measured ones by 0.5 eV on average, and was about as often too wide as too narrow.", "r²SCAN+U+rVV10 can choose the wrong magnetic order, or give one to a crystal that really has none.", "With a U, an order of the d orbitals can distort a crystal far more than it really does."], "caution": "Some of these results are doubtful; see the notes after them.", "values": {"neel_temperature_K": null, "mean_field_temperature_K": null, "curie_weiss_temperature_K": -35, "model_keeps_the_order": false, "magnon_bandwidth_meV": null, "mean_spins_with_what_they_induce_μB": {"Co1": 0.82, "Co5": 1.15, "Co4": 0.82}, "chief_couplings": [{"pair": "Co1–Co4", "distance_Å": 2.79, "neighbours": 2, "spins": "opposed", "J_meV": -15.8}, {"pair": "Co1–Co4", "distance_Å": 2.79, "neighbours": 1, "spins": "parallel", "J_meV": -3.8}, {"pair": "Co1–Co4", "distance_Å": 5.57, "neighbours": 2, "spins": "parallel", "J_meV": 1.5}, {"pair": "Co1–Co4", "distance_Å": 5.57, "neighbours": 1, "spins": "parallel", "J_meV": 0.7}, {"pair": "Co1–Co5", "distance_Å": 4.48, "neighbours": 1, "spins": "parallel", "J_meV": -0.8}, {"pair": "Co1–Co5", "distance_Å": 5.95, "neighbours": 1, "spins": "opposed", "J_meV": -0.38}, {"pair": "Co1–Co5", "distance_Å": 5.95, "neighbours": 1, "spins": "opposed", "J_meV": -0.17}, {"pair": "Co1–Co5", "distance_Å": 5.95, "neighbours": 1, "spins": "opposed", "J_meV": -0.01}, {"pair": "Co5–Co4", "distance_Å": 4.62, "neighbours": 1, "spins": "opposed", "J_meV": -1.8}, {"pair": "Co1–Co1", "distance_Å": 4.82, "neighbours": 2, "spins": "opposed", "J_meV": 0.8}, {"pair": "Co1–Co1", "distance_Å": 4.82, "neighbours": 4, "spins": "half opposed", "J_meV": -0.4}, {"pair": "Co5–Co5", "distance_Å": 4.82, "neighbours": 6, "spins": "67% opposed", "J_meV": 3.2}]}, "structure": {"cell": {"a": 4.819, "b": 4.824, "c": 9.338, "alpha": 85.04, "beta": 80.08, "gamma": 60.05}, "sites": [["Mg", "1a", 0, 0, 0], ["Ni", "1a", 0.5764, 0.003, 0.2605], ["Co", "1a", 0.0924, 0.001, 0.7185], ["Co", "1a", 0.2452, 0.6684, 0.2618], ["Co", "1a", 0.4188, 0.3349, 0.7382], ["Co", "1a", 0.7535, 0.6678, 0.7365], ["Co", "1a", 0.9096, 0.3388, 0.2649], ["O", "1a", 0.0484, 0.3198, 0.8419], ["O", "1a", 0.119, 0.6593, 0.6313], ["O", "1a", 0.2117, 0.3322, 0.3627], ["O", "1a", 0.2709, 0.0078, 0.1528], ["O", "1a", 0.3699, 0.6847, 0.842], ["O", "1a", 0.4642, 0.9987, 0.6328], ["O", "1a", 0.547, 0.6714, 0.3627], ["O", "1a", 0.6261, 0.3247, 0.152], ["O", "1a", 0.7356, 0.9981, 0.8423], ["O", "1a", 0.7798, 0.3465, 0.6322], ["O", "1a", 0.8717, 0.006, 0.3628], ["O", "1a", 0.9435, 0.6799, 0.1522]], "relaxed_in": "r²SCAN+U+rVV10 (U = 2.4 eV on Ni and 2.3 eV on Co)", "starting_structure": "a calculated one from the Materials Project"}, "ground_state": {"method": "r²SCAN+U+rVV10", "program": "dft", "energy_above_hull_meV_per_atom": 139, "magnetic_order": "antiferromagnetic", "kind_of_order_is_decided_in_this_method": null}, "notes_on_the_results": {"notes": ["In this calculation it is an insulator, with a gap of 0.42 eV. That is judged on a k-mesh, between whose points so narrow a gap may close.", "All of one atom's couplings add up to: Co1 +30.4, Co5 −6.63, Co4 +35.4 meV. In such a sum each counts as positive where it favours this order. The model fades them out between 7 and 14 Å, and each sum is of the faded ones, though the chief couplings are given whole. In the model, parallel spins lie 19 meV per spin above this order, with the structure held.", "Cooled in UppASD, the model ends in a spiral or canted state, 4.3 meV per spin below this order. That gain is 30.2% of the cooled state's energy. In that state the Co5–Co4 pairs at 4.62 Å that are opposed in this order have a mean cosine of −0.30, and the Co5–Co5 pairs at 4.82 Å that are opposed in this order have a mean cosine of +1.00.", "In a classical Monte Carlo (UppASD) the cooled state orders at 30 K, against 125 K in mean field. Since that state isn't the collinear order that was calculated, neither of its temperatures is given as a value. Couplings from small turns may not hold so far from the calculated order, so they suggest only that turning some spins would lower it. In one direction its order has next to no stiffness, since its layers or chains are hardly coupled or since couplings cancel, and a lone layer or chain of such spins never quite orders. So the Monte Carlo's figure is only an estimate: the temperature at which the order spreads across the finite sample that was simulated, or across one of its layers. Whether and where the real crystal orders would depend on its anisotropy and on quantum fluctuations, which are left out.", "The response is on a k-mesh of 72 points, with a smearing of 0.05 eV.", "With the same couplings, quantum spins that all had one S would have mean-field and Curie–Weiss temperatures (S + 1)/S times as large as these classical ones. But the model's moments differ in size, and if the real spins do too, no such factor holds.", "The model couldn't be checked against the crystal's own energy with parallel spins.", "The remaining notes are on the crystal's structure and ground state.", "Whether the kind of order is decided isn't given, since it didn't pass our checks.", "The crystal's structure is within 0.1 Å of space group Cm.", "The crystal's relaxation began in space group Cm with 19 atoms in the primitive cell, and didn't keep that symmetry."]}, "run_times": {"this_property": ["r²SCAN single point (38 atoms, 48 k-points, spin-polarised, light settings): 95 s on 16 vCPUs (AMD EPYC).", "r²SCAN single point with exchange couplings (38 atoms, 72 k-points, spin-polarised): 33 min on 16 vCPUs (Intel Xeon).", "UppASD, classical Heisenberg Monte Carlo temperature scan with the model's ground state (6 spins and 554 couplings per cell, supercells of some thousands of spins): 3.5 min on 2 vCPUs (AMD EPYC).", "Together these used 9.4 vCPU-hours."]}}